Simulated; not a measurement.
{"formula": "C20H18N2O6", "space_group": "P-1", "property": "band gap", "method": {"name": "HSE06, without phonons or spin–orbit coupling, but for the values that name the coupling", "program": "dft", "known_error": ""}, "notes": ["Coordinates of k are in the reciprocal axes of the conventional cell."], "structure": {"cell": {"a": 6.979, "b": 7.538, "c": 8.032, "alpha": 76.2, "beta": 83.35, "gamma": 84.87}, "sites": [["C", "2i", 0.0253, 0.1005, 0.1288], ["C", "2i", 0.0384, 0.0761, 0.8283], ["C", "2i", 0.0627, 0.172, 0.9536], ["C", "2i", 0.0945, 0.1921, 0.6597], ["C", "2i", 0.1398, 0.3485, 0.8629], ["C", "2i", 0.3211, 0.5611, 0.269], ["C", "2i", 0.3502, 0.7731, 0.4572], ["C", "2i", 0.4216, 0.8696, 0.1455], ["C", "2i", 0.4478, 0.833, 0.9803], ["C", "2i", 0.4765, 0.0404, 0.1607], ["H", "2i", 0.044, 0.1752, 0.2249], ["H", "2i", 0.2514, 0.4832, 0.3886], ["H", "2i", 0.2331, 0.5607, 0.1653], ["H", "2i", 0.2816, 0.6622, 0.5508], ["H", "2i", 0.2727, 0.9014, 0.4726], ["H", "2i", 0.4088, 0.7043, 0.9609], ["H", "2i", 0.4622, 0.4926, 0.2395], ["H", "2i", 0.4573, 0.0761, 0.2847], ["H", "2i", 0.5006, 0.7739, 0.4847], ["O", "2i", 0.1039, 0.1699, 0.5158], ["O", "2i", 0.1517, 0.3564, 0.6875], ["O", "2i", 0.1925, 0.4711, 0.9141], ["N", "2i", 0.3394, 0.7462, 0.2854]], "relaxed_in": "r²SCAN+rVV10", "starting_structure": "a measured one from the Crystallography Open Database"}, "values": {"band_gap_eV": 0.73, "gap_type": "indirect", "valence_top_at": "zone-boundary point k = (0, 0.5, 0)", "conduction_bottom_at": "zone-boundary point k = (0, 0, 0.5)", "least_direct_gap_eV": 0.83, "least_direct_gap_at": "zone-boundary point k = (0, 0, 0.5)", "band_gap_with_spin_orbit_eV": 0.73}, "ground_state": {"method": "r²SCAN+rVV10", "program": "dft", "energy_above_hull_meV_per_atom": 222, "band_gap_eV": 0.27, "magnetic_order": "none"}, "notes_on_the_results": {"notes": ["Spin–orbit coupling doesn't change the gap in r²SCAN on this structure, and so is taken not to change HSE06's.", "The remaining notes are on the crystal's structure and ground state.", "Its volume ends 9% smaller than in the measured structure from which it began. The calculation leaves out thermal and zero-point expansion."]}, "run_times": {"this_property": ["HSE06 single point with band energies, 2 runs (46 atoms, 48 k-points): 28 s (bands at 4 k-points) and 33 s (bands at 7 k-points) on 32 vCPUs (AMD EPYC).", "r²SCAN single point, 2 runs (46 atoms): 5 s (24 k-points) and 16 s (120 k-points) on 16 vCPUs (AMD EPYC).", "r²SCAN single point with band energies, 3 runs (46 atoms, 64 k-points): from 14 s (bands at 30 k-points) to 40 s (bands at 195 k-points) on 16 vCPUs, summing to 70 s.", "r²SCAN+SOC single point with band energies (46 atoms, 48 k-points, with a search for the band edges over many further k-points): 23 s on 16 vCPUs (Intel Xeon).", "Together these used 63 vCPU-minutes.", "Of these, the runs added for a study of the band edges with spin–orbit coupling (methods run: r²SCAN, r²SCAN+SOC) used 30 vCPU-minutes.", "A calculation may also rest on runs that weren't added for it."]}}